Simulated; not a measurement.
{"formula": "Rh2Al5", "space_group": "P6_3/mmc", "property": "surface energy and work function", "of": {"face": "(1 0 -1 1)", "terminations": ["Al, with Al at 0.29 Å and 2 Rh at 0.62 Å beneath it as cut", "Al, with 2 Rh at 0.33 Å beneath it as cut"]}, "method": {"name": "r²SCAN on a slab", "program": "dft", "known_error": "In our r²SCAN tests, work functions were 0.2 eV too low on average and up to 0.7 (37 faces of 16 crystals), and five elements' mean surface energies within 21% of measurement; compounds' are untested."}, "notes": ["The surface stress is rough: in our test on one face of a metal, it went from 0.8 to 1.9 N/m with the mesh and the thickness.", "The cut breaks 23.1 Al–Al (2.67 to 3.09 Å) and 20.7 Rh–Al (2.44 to 2.76 Å) bonds per nm², for the two new faces together.", "The slab's two sides differ, so its energy and stress are their means, and any pair of numbers is in the order of the terminations.", "The slab is bare and stoichiometric. A learned potential (PET-OMat) chose its cut and starting positions, from which r²SCAN relaxed it, with its middle held. A reconstruction may have been missed, and no other thickness was tried."], "structure": {"cell": {"a": 7.898, "c": 7.837}, "sites": [["Rh", "2c", "1/3", "2/3", 0.25], ["Rh", "6h", 0.8702, 0.7404, 0.25], ["Al", "2a", 0, 0, 0], ["Al", "6h", 0.5282, 0.0564, 0.25], ["Al", "12k", 0.192, 0.384, 0.0596]], "relaxed_in": "r²SCAN", "starting_structure": "a calculated one from the Materials Project", "slab": {"atoms": 56, "thickness_A": 10.3, "surface_cell": {"a": 7.9, "b": 11.13, "gamma": 69.2}}}, "values": {"mean_surface_energy_J_per_m2": 1.78, "work_function_eV": [4.37, 4.53], "mean_tensile_surface_stress_averaged_over_directions_N_per_m": 1.5, "outer_atoms_move_out_from_slab_middle_A": [{"Al": -0.06}, {"Al": 0.2}]}, "ground_state": {"method": "r²SCAN", "program": "dft", "energy_above_hull_meV_per_atom": 0, "magnetic_order": "none"}, "notes_on_the_results": {"notes": ["Another cut of this face gives 1.76 J/m²."]}, "run_times": {"this_property": ["The learned potential PET-OMat, first guess at the structure, which DFT may not use (28 atoms): 10 s on 4 vCPUs (AMD EPYC).", "The learned potential PET-OMat, screening and relaxations of candidate slabs, 4 runs: from 93 s (at most 112 atoms, 1 face) to 4.8 min (at most 112 atoms, 9 faces) on 16 vCPUs, summing to 12 min.", "r²SCAN relaxation in a fixed cell, 6 runs (cell with vacuum): from 3.4 min (56 atoms, 25 k-points, 4 steps) to 39 min (112 atoms, 12 k-points, 8 steps) on 16 vCPUs (AMD EPYC), summing to 82 min.", "r²SCAN single point, 11 runs: from 7 s (28 atoms, 441 k-points) to 3.6 min (56 atoms, 260 k-points) on 16 vCPUs, summing to 21 min.", "Together these used 31 vCPU-hours.", "These runs were for 6 cuts of its faces together."]}}